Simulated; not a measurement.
{"formula": "CsBC3ClF9", "space_group": "P2_13", "property": "vacancy", "of": {"defect": "Cs vacancy", "charge": 0}, "method": {"name": "r²SCAN supercell, relaxed in a fixed cell", "program": "dft", "known_error": "In 25 pure metals the vacancy's energy was 0.3 eV from the measured one on average and up to 1.1 eV off, and five vacancies other than O's in compounds with a gap were 0.2 to 1.1 eV too low; no alloy or metallic compound was checked, and of magnetic compounds only two oxides, whose O vacancies were 0.3 and 0.9 eV too high."}, "notes": ["It is in a supercell of 120 atoms that repeats every 13.7 Å.", "In the compound the chemical potential of Cs is at most its element's, and wherever it is lower, the vacancy costs less by as much.", "Only the neutral defect was calculated, though in a crystal with a gap a charged one may cost less.", "The remaining notes are on the crystal's structure and ground state.", "The gap of a halide in r²SCAN is typically 25 to 35% too narrow, by our tests."], "caution": "Some of these results are doubtful; see the notes after them.", "values": {"formation_energy_with_its_atom_put_in_its_element_eV": 6.67, "the_same_with_no_atom_moved_eV": 6.79, "element_as": "bcc Cs (space group Im-3m)", "change_of_net_moment_muB": 1.0}, "structure": {"cell": {"a": 9.706}, "sites": [["Cs", "4a", 0.0551, 0.0551, 0.0551], ["B", "4a", 0.508, 0.508, 0.508], ["C", "12b", 0.0097, 0.9289, 0.6473], ["Cl", "4a", 0.6198, 0.6198, 0.6198], ["F", "12b", 0.0131, 0.7418, 0.9497], ["F", "12b", 0.0582, 0.3065, 0.8432], ["F", "12b", 0.0961, 0.1969, 0.3614]], "relaxed_in": "r²SCAN", "starting_structure": "a measured one from the Crystallography Open Database"}, "ground_state": {"method": "r²SCAN", "program": "dft", "energy_above_hull_meV_per_atom": 345, "magnetic_order": "none"}, "notes_on_the_results": {"notes": ["Relaxing moves the nearest atoms: 9 F by 0.06 Å outwards on average; 3 Cl by 0.05 Å inwards.", "The crystal's gap in r²SCAN is 7.39 eV, and the vacancy leaves 1.0 empty states about 0.1 eV above the valence band. Its filled levels lie up to about 0.1 eV above the valence band.", "Many real oxides, nitrides and halides trap a hole on one or two anions beside a cation's vacancy, and a functional without exact exchange tends to spread it. So such a vacancy's empty levels may lie much deeper in the gap, and nothing here shows that it is a shallow acceptor.", "A learned potential (PET-OMat) gave DFT its first guess, and found no other low minimum by pushing the atoms around this vacancy."]}, "run_times": {"this_property": ["The learned potential PET-OMat, relaxations of a supercell with a vacancy (119 atoms, 1 defect position): 6.0 min on 16 vCPUs (AMD EPYC).", "r²SCAN relaxation in a fixed cell, 3 runs (4 k-points, 6 steps): from 26 s (120 atoms) to 60 s (119 atoms, spin-polarised) on 16 vCPUs (AMD EPYC), summing to 1.9 min.", "r²SCAN single point, 4 runs (119 atoms, spin-polarised): from 30 s (4 k-points) to 41 s (2×2×2 k-mesh) on 16 vCPUs (AMD EPYC), summing to 2.4 min.", "r²SCAN single point, 2 runs (60 atoms): 23 s (2×2×2 k-mesh) and 24 s (16 k-points) on 4 vCPUs (AMD EPYC).", "Together these used 2.8 vCPU-hours.", "Its runs, timed or not, include those on the perfect crystal, but not any shared ones behind its element's energy."]}}